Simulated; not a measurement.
{"formula": "YUSi2O8", "space_group": "I-4m2", "property": "orbital make-up of the electronic states", "method": {"name": "r²SCAN+U (U = 1 eV on uranium), with Löwdin's projections of the states", "program": "our DFT code", "known_error": "We haven't tested it with a U on an f shell, and without a U another choice of orbitals often changes a share by 10 to 60% of itself, and typically moves a centre by 0.1 eV, or by 0.3 for an early metal's d and 0.7 for a metal's p."}, "notes": ["Our DFT code projects the states on free atoms' orbitals, made orthogonal by Löwdin's method, and our own script averages over energy, so counts and shares are approximate.", "A shell's centre is the mean energy of the middle 80% of its filled states, over all its element's atoms, and its marks are the means around their 10% and 90% points. Its count includes its share of the bonds, so a formally empty shell has one too.", "What a shell has below the lowest energy that is counted, as in the 2s bands of N, O and F, is left out, so its count can be short.", "Energies are from the valence-band top, and states are counted down to −12 eV. A shell may have gaps between its marks, so its centre is a mean and needn't be a level. Weight in a distant band can pull a mark far out, and the centre too.", "The U lowers the filled states of the shell that it acts on and raises the empty ones, so these figures depend on its size.", "In reality the 5f states of U are much changed by spin–orbit coupling and by correlation, which are left out, so their figures are only a rough guide.", "The shares of the highest filled and the lowest empty state are means over any states that are degenerate with them. Those within 0.3 eV can differ, since a flatter band nearby can outweigh that state.", "The rest of the states lies in shells that aren't named, such as most elements' outer s, or in no orbital, as between the atoms. Most metals' empty p shells aren't projected on, so their neighbours' counts and shares take in part of that weight.", "The d shells of Y and U are wide enough to take in part of the neighbours' states, so their weight in the filled states can be too high.", "The remaining notes are on the crystal's structure and ground state.", "The ground state's moments on uranium are the spins alone, without the orbital moments that spin–orbit coupling brings. The real moments on uranium, and their order, may be quite different, or they may vanish.", "In our tests on UO₂, CeO₂ and CeF₃, the gap in r²SCAN+U was about 1 to 3 eV too narrow (against the measured gaps in Chen and Kaltsoyannis, J. Phys. Chem. C 126, 11426, 2022; Lukens et al., Chemical Science, 2023; and Itoh et al., Journal of Luminescence, 2009).", "With spin–orbit coupling a gap in r²SCAN+U is usually too narrow, so it needn't be nearer the real one than the gap without.", "r²SCAN+U can choose the wrong magnetic order, or give one to a crystal that really has none."], "caution": "The crystal's structure or ground state is in some doubt; see the notes after the results.", "structure": {"cell": {"a": 6.882, "c": 6.164}, "sites": [["Y", "2a", 0, 0, 0], ["U", "2c", 0, 0.5, 0.25], ["Si", "2b", 0, 0, 0.5], ["Si", "2d", 0, 0.5, 0.75], ["O", "8i", 0.1839, 0, 0.668], ["O", "8i", 0.3224, 0, 0.0759]], "relaxed_in": "r²SCAN+U (U = 1 eV on uranium)", "starting_structure": "a calculated one from the Alexandria database"}, "values": {"filled_shells": {"Y 4d": {"electrons_per_atom": 1.1, "centre_eV": -3.5, "lower_mark_eV": -5.8, "upper_mark_eV": -1.8}, "U 6d": {"electrons_per_atom": 1.5, "centre_eV": -4.21, "lower_mark_eV": -6.3, "upper_mark_eV": -2.3}, "U 5f": {"electrons_per_atom": 2.3, "centre_eV": -1.75, "lower_mark_eV": -4.5, "upper_mark_eV": 0.0}, "Si 3p": {"electrons_per_atom": 0.8, "centre_eV": -4.62, "lower_mark_eV": -5.5, "upper_mark_eV": -2.8}, "O 2p": {"electrons_per_atom": 4.9, "centre_eV": -3.0, "lower_mark_eV": -5.6, "upper_mark_eV": -1.3}}, "shares_within_0.3_eV_of_the_valence_band_top_percent": {"U 5f": 70, "O 2p": 28, "the rest": 1}, "shares_within_0.3_eV_of_the_conduction_band_bottom_percent": {"U 5f": 88, "O 2p": 7, "U 6d": 1, "the rest": 3}, "shares_of_the_highest_filled_state_percent": {"U 5f": 65, "O 2p": 34, "the rest": 1}, "shares_of_the_lowest_empty_state_percent": {"U 5f": 91, "O 2p": 6, "U 6d": 1, "the rest": 2}}, "ground_state": {"method": "r²SCAN+U", "program": "our DFT code", "energy_above_hull_meV_per_atom": 10, "magnetic_order": "antiferromagnetic", "kind_of_order_is_decided_in_this_method": false}, "repeats": [{"of": "the analysis of the shells", "report": ["Our own script projected VASP's r²SCAN+U states of our DFT code's structure on free atoms' orbitals, made orthogonal by Löwdin's method, so counts and shares are approximate.", "VASP can't search for the lowest filling of the f orbitals, so it was started from the one that our DFT code found, and kept that.", "Filled states per atom, of the shells that this analysis covers, with their centre, and in brackets their mean energies around the 10% and the 90% mark: Y 4d, 1.1 electrons at −3.51 eV (−5.77 to −1.85); U 6d, 1.5 electrons at −4.20 eV (−6.33 to −2.32); U 5f, 2.3 electrons at −1.75 eV (−4.49 to −0.03); Si 3p, 0.8 electrons at −4.64 eV (−5.53 to −2.82); O 2p, 4.9 electrons at −3.02 eV (−5.62 to −1.31).", "Energies are from the valence-band top, and states are counted down to −12 eV. A shell may have gaps between its marks, and a little weight in a distant band can pull either one far out. The d shells of Y and U are wide enough to take in part of their neighbours' states, so their counts can be too high.", "In reality the 5f states of U are much changed by spin–orbit coupling and by correlation, which are left out, so their figures are only a rough guide.", "VASP's U acts on other orbitals than our DFT code's. In our tests on eleven crystals it gave the metal's d states 1 to 9 percentage points more of the valence edge, and in one the lowest empty state was another band's. It put the d states' centre up to 0.4 eV higher in the five where that was compared, and in two of those the anion's p centre 0.3 to 0.6 eV lower."]}, {"of": "the analysis of the band edges", "report": ["Our own script projected VASP's r²SCAN+U states of our DFT code's structure on free atoms' orbitals, made orthogonal by Löwdin's method, so counts and shares are approximate.", "VASP can't search for the lowest filling of the f orbitals, so it was started from the one that our DFT code found, and kept that.", "States within 0.3 eV of the valence-band top: 71% U 5f and 27% O 2p. The highest filled state itself is 66% U 5f and 32% O 2p.", "States within 0.3 eV of the conduction-band bottom: 88% U 5f, 7% O 2p, 1% U 6d and 3% in other orbitals. The lowest empty state itself is 91% U 5f, 6% O 2p and 1% U 6d.", "The analysis covers only Y 4d, U 6d, U 5f, Si 3p and O 2p, so any other shell, such as the s of Y and U, counts among the other orbitals, however large its part.", "In reality the 5f states of U are much changed by spin–orbit coupling and by correlation, which are left out, so their figures are only a rough guide.", "VASP's U acts on other orbitals than our DFT code's. In our tests on eleven crystals it gave the metal's d states 1 to 9 percentage points more of the valence edge, and in one the lowest empty state was another band's. It put the d states' centre up to 0.4 eV higher in the five where that was compared, and in two of those the anion's p centre 0.3 to 0.6 eV lower."]}], "notes_on_the_results": {"notes": ["The remaining notes are on the crystal's structure and ground state.", "The magnetic order is undecided, since the lowest states are too close to rank with confidence.", "The gap depends on the order: in r²SCAN+U and on the same k-points, another state, with a net moment of 1.0 μB per formula unit, has a gap that is 0.15 eV narrower.", "The electrons with a U may settle in several states, and this is the lowest that a search found in this cell."]}, "run_times": {"this_property": ["Our DFT code, r²SCAN+U single point with density of states (24 atoms, 75 k-points, 600-point k-mesh for the density of states, spin-polarised): 8.8 min on 16 vCPUs (Intel Xeon)."]}}